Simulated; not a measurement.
{"property": "XPS core-level shifts at a defect", "host": "orthorhombic Si₂N₂O", "formula": "Si2N2O", "space_group": "Cmc2_1", "defect": "B on a site of Si next to O on a site of N", "symbol": "B_Si–O_N(0)", "charge": 0, "series": ["Core-level shifts of B in orthorhombic Si₂N₂O", "Core-level shifts of the host's atoms around a guest on a site of Si next to O on a site of N in orthorhombic Si₂N₂O"], "method": "Every value is calculated by DFT, and not measured, in the plane-wave PAW program VASP 6.6.1. The cell has 160 sites, on a lattice from r²SCAN in our DFT code, with one mean-value k-point, a cutoff of 410 eV and the PAW files B_GW, N, O and Si_GW. The start is the lowest state of this charge in an earlier search of many sites, shapes and spins, in r²SCAN and HSE06. Its relaxation is in the meta-GGA r²SCAN, as a closed shell. That state's bonds, charges and core levels are used to choose at most three atoms, within 5.5 Å of the defect. On that structure, r²SCAN, the screened hybrid HSE06 and the GGA PBEsol give each one's binding energy as the difference of two total energies (ΔSCF), without and with a whole core hole. Its electron leaves the cell, the valence electrons relax, and the atoms and the other core electrons are held. The hole has no spin, and there is no spin–orbit coupling. Such an energy holds a constant of the PAW file, so only its shift is given, from a reference in the same supercell. Our own code aligns each cell with the perfect one by its far atoms' core levels, and takes out the potential of a charged defect's images, as Kumagai and Oba's point charges (Phys. Rev. B 89, 195205) in the crystal's calculated static permittivity. Bader charges are from critic2, with the smooth valence density summed in the whole density's basins, so they can differ from all-electron ones. The warm-ups start from neutral atoms' density, which in a charged cell draws a harmless warning from VASP's mixer (BRMIX).", "definitions": "A positive shift is to a higher binding energy. It's that between two peaks of one sample, with one Fermi level, in the limit of few defects. A defect that moves the Fermi level also moves all the peaks together, which isn't counted. A charged defect's own potential is counted, with no screening by free carriers or by a nearby defect of the other sign. The initial-state part is from the Kohn–Sham core level in the ground state, and the screening part is the rest, which is negative where the electrons screen the hole better than at the reference. The final state is the one that an SCF with a closed shell reached, and there are no satellites, widths or intensities. Few atoms lie beside a dilute defect, so a shift doesn't show that its peak could be seen. A small v is a vacancy.", "lab_check": "This method missed its lab check, whose mark was a mean miss of 25%. On 36 shifts of a host's atom with one or two known bonds changed, r²SCAN's mean miss was 0.63 eV, or 56% of the measured shifts' mean size (59% in HSE06 and 52% in PBEsol). Of the 34 that were measured at 0.3 eV or more, it gave 33 the right sign and 1 almost no shift, but it gave the smaller shift of Si–H in silicon the wrong sign. All are lines of O, C, Si, Ge or As, so no metal's line was checked, and none was measured at a lone defect in a bulk crystal. They are of the same bond at a surface, at an interface or in a film, where its strain, screening and charge differ. Our shift was too large in 13 of the 14 where our defect was charged (mostly O–H), and too small in 15 of the 22 where it was neutral. On 6 shifts between two forms of a guest, mostly in heavily doped or implanted samples, r²SCAN's mean miss was 2.55 eV (89%), with every sign right. Most of that miss is from two shifts in SiO₂ between forms of opposite charge, which it made about 2.5 times too large.", "known_error": "In our tests in r²SCAN, a cell about twice as large moved 35 shifts at 16 charged defects by a mean 0.02 eV (1.5% of their mean size) and at most 0.08, and 12 shifts at 6 neutral ones by a mean 0.04 eV (6%) and at most 0.15, at a deep defect in silicon. A cutoff of 600 eV with harder PAW files for the light elements moved 20 shifts by a mean 0.01 eV (0.7%). Like atoms' core levels in the perfect cells differ by up to 0.04 eV, and mostly by under 0.01, so a shift of under 0.1 eV means little. Searching 61 defects again, with three times the random moves, found a lower state at 7 of their 183 stable charges (4%).", "notes": ["In our test on one pair of gas molecules, the frozen core of this PAW file for B made the B 1s shift 7% larger than all-electron ΔSCF's in PySCF.", "In our tests on a few gas molecules, the frozen core of this PAW file for Si made Si 2p shifts about 10% larger than all-electron ΔSCF's in PySCF with bonds to F or Cl, and about 20% with bonds to O."], "lines": [{"line": "B 1s", "atom": "B2", "which": "the defect's own B", "neighbours_in_r²SCAN": "1 O at 1.38 Å and 2 N at 1.47 to 1.50 Å", "Bader_charge_in_r²SCAN_e": 2.29, "against": "the line of B_Si(-1) in the same crystal", "shift_eV": {"r²SCAN": 1.16, "HSE06": 1.21, "PBEsol": 1.03}, "agreement_between_methods": "The three methods agree on the sign. They span 0.18 eV, or 16% of their mean size.", "parts_in_r²SCAN_eV": {"initial_state": 1.04, "screening": 0.12}, "alignment_and_images_included_in_r²SCAN_eV": 0.54, "reference_sites_in_r²SCAN": [{"neighbours": "1 O at 1.48 Å and 3 N at 1.60 to 1.61 Å", "Bader_charge_e": 2.29}]}, {"line": "O 1s", "atom": "O1", "which": "part of the defect itself, on no site of O's own or sharing one", "neighbours_in_r²SCAN": "2 Si at 1.64 to 1.65 Å", "Bader_charge_in_r²SCAN_e": -1.62, "against": "the line of O in the perfect crystal", "shift_eV": {"r²SCAN": 0.37, "HSE06": 0.39, "PBEsol": 0.38}, "agreement_between_methods": "The three methods agree on the sign. They span 0.02 eV, or 5% of their mean size.", "parts_in_r²SCAN_eV": {"initial_state": 0.36, "screening": 0.01}, "alignment_and_images_included_in_r²SCAN_eV": -0.06, "reference_sites_in_r²SCAN": [{"neighbours": "2 Si at 1.63 Å", "Bader_charge_e": -1.64}]}, {"line": "Si 2p", "atom": "Si6", "which": "the Si whose bonds the defect changes most, or one of several such, which is on or near a site of its own, 1.6 Å from the nearest part of the defect", "neighbours_in_r²SCAN": "2 O at 1.62 to 1.64 Å and 2 N at 1.72 Å", "Bader_charge_in_r²SCAN_e": 3.16, "against": "the line of Si in the perfect crystal", "shift_eV": {"r²SCAN": 0.35, "HSE06": 0.34, "PBEsol": 0.32}, "agreement_between_methods": "The three methods agree on the sign. They span 0.03 eV, or 9% of their mean size.", "parts_in_r²SCAN_eV": {"initial_state": 0.22, "screening": 0.13}, "alignment_and_images_included_in_r²SCAN_eV": -0.06, "reference_sites_in_r²SCAN": [{"neighbours": "1 O at 1.63 Å and 3 N at 1.72 to 1.73 Å", "Bader_charge_e": 3.13}]}], "structure_in_r²SCAN": {"shape": "One O lies on a 3-fold site of N, with 2 Si at 1.64 to 1.65 Å. One B lies 0.52 Å from a 4-fold site of Si, with 1 O at 1.38 Å and 2 N at 1.47 to 1.50 Å. Those two atoms are 2.44 Å apart.", "largest_force_eV_per_Å": 0.03, "triplet_above_the_closed_shell_at_this_structure_and_k_point_eV": 6.04, "nearest_and_most_shifted_atoms": {"columns": "atom, x, y and z (Å from the defect's middle), Bader charge (e), and initial-state shift (eV; B 1s, N 1s, O 1s and Si 2p) from its own site in the perfect crystal, or for one of the defect's own atoms from its reference", "rows": ["O1 -0.642 0.894 0.526 -1.62 +0.36", "B2 0.643 -0.894 -0.525 +2.29 +1.04", "O3 1.831 -0.296 -0.145 -1.62 +0.12", "N4 0.067 -1.947 0.331 -2.26 +0.16", "N5 0.100 -0.708 -1.912 -2.28 -0.09", "Si6 -0.928 0.653 2.122 +3.16 +0.22", "Si7 -0.925 2.304 -0.287 +3.16 +0.19", "Si8 0.407 -2.180 -2.760 +3.12 -0.13", "O9 -2.500 2.621 -0.085 -1.64 +0.05", "O10 -2.490 0.287 2.346 -1.64 +0.10", "N11 -0.544 2.148 2.881 -2.31 +0.00", "N12 0.017 3.525 0.459 -2.31 +0.04", "N13 -0.493 2.090 -1.929 -2.30 +0.03", "Si14 -0.906 -3.214 -0.353 +3.12 -0.03", "N15 0.029 -0.587 2.820 -2.30 +0.10", "Si16 0.406 -2.083 2.033 +3.12 +0.11", "Si17 3.446 -0.498 -0.342 +3.12 +0.13", "Si18 -0.832 0.552 -2.648 +3.12 +0.13"]}, "references": {"B_Si(-1)": "One B lies on a 4-fold site of Si, with 1 O at 1.48 Å and 3 N at 1.60 to 1.61 Å."}, "primitive_cell_Å": ["0.0000 0.0000 4.8559", "4.4423 2.7505 0.0000", "-4.4423 2.7505 0.0000"], "supercell_matrix": [[-2, 2, 1], [-2, -2, -1], [0, -2, 1]], "nearest_image_Å": 13.5}, "run_times": ["r²SCAN relaxation in VASP, with core levels and a triplet's single point, 2 runs (160 atoms): 1,324 to 1,344 s each on 16 vCPUs (AMD EPYC).", "r²SCAN relaxation of the perfect cell in VASP, with core levels (160 atoms): 292 s on 16 vCPUs (AMD EPYC).", "r²SCAN single point in VASP, and its Bader charges in critic2, 3 runs (160 atoms): 220 to 437 s each on 16 vCPUs (AMD EPYC, Intel Xeon).", "r²SCAN single points without a core hole and with each, in VASP, from a semilocal warm-up, 5 runs (160 atoms): 329 to 794 s each on 16 vCPUs (AMD EPYC).", "HSE06 single point without a core hole, in VASP, from a semilocal warm-up, 3 runs (160 atoms): 802 to 856 s each on 16 vCPUs (AMD EPYC).", "HSE06 single point with a core hole, in VASP, from a semilocal warm-up, 7 runs (160 atoms): 564 to 1,013 s each on 16 vCPUs (AMD EPYC, Intel Xeon).", "PBEsol single points without a core hole and with each, in VASP, from a semilocal warm-up, 5 runs (160 atoms): 149 to 424 s each on 16 vCPUs (AMD EPYC, Intel Xeon).", "PBEsol single point without a core hole, in VASP, from a semilocal warm-up (160 atoms): 70 s on 16 vCPUs (AMD EPYC)."]}